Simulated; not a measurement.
{"subject": "Diffusion of S in place of Si, with one Si vacancy, along the coincidence interface of tetragonal MoSi2(110) with N-terminated wurtzite AlN(000-1)", "series": ["Vacancies, alone or with a guest, diffusing along the coincidence interface of tetragonal MoSi2(110) with N-terminated wurtzite AlN(000-1), in which the moving element changes", "Diffusion of S in place of Si, with one Si vacancy, along interfaces of MoSi2 (C11b), in which the liner or cap changes"], "method": "Plane-wave PAW r²SCAN, at a cutoff of 510 eV, with no spin–orbit coupling, zero-point energy, tunnelling or entropy. The periodic cell has 153 sites and one defect, 9.0 Å from its images. Its size is fixed, as are the atoms at its second interface, 15.7 Å away through the MoSi2 and 10.5 Å on the other side. The perfect crystal's cell has 81 sites, and meshes that are about as dense. The perfect crystal's lowest form was also relaxed in r²SCAN in a cell of 432 sites. That changes its lowest energy by -0.21 eV in r²SCAN, -0.15 eV in PBEsol and -0.17 eV in RPBE, and the segregation energies count from there. The perfect crystal's barriers are still the smaller cell's. A learned potential proposed the defect's forms and the hops between them, some of several atoms at once, from 4.5 Å into the MoSi2, where heights are negative, to 1.0 Å beyond the interface. The guest wasn't tried on the sites of the AlN or inside that, where it may lie lower. An optimiser of ours then relaxed on r²SCAN's forces the forms that might be lowest, and the forms and saddles of the lowest routes, aiming at 0.03 eV/Å, on 6 k-points and with a Gaussian smearing of 0.25 eV. Those runs had no spin. It passed by those of the host's hops that the potential, corrected by the case's DFT results, put about 0.3 eV or more under their route's top. For some lesser hop it found only a path that stays under the route's top, and no saddle. Hops in which atoms pass from site to site in a ring round the cell, or that take an antisite about half its width from the rest of the defect, were left out. Each relaxed hop was traced from end to end, in steps that move no atom by more than about 1 Å, so a short one may have no points but its ends and its top. No frequencies were calculated. Each energy is a single point on 30 k-points, with a search for lower electronic states, extrapolated from a smearing of 0.15 eV. There the program solves a few k-points and interpolates to the rest, and the search's trials take a coarser mesh. The other methods are such single points on r²SCAN's deciding structures, on 30 k-points, scaled to their own volume of MoSi2: PBEsol (480 eV, lengths × 0.9978) and RPBE (480 eV, lengths × 1.0101). Lengths, charges and moments are r²SCAN's. A route is a chain of hops that carries S on without end, at least partly along the named direction, and its migration barrier is its highest point over that defect's lowest form. A guest and its vacancy or extra atom travel together, within about half the cell's width, so routes on which they part are left out. Of the host's atoms only Si was sent from site to site, so forms and routes with antisites weren't sought, though any that turned up count. They could raise or lower the barrier. Each migration barrier counts from the lowest state in its own cell, so where the interface binds the mover it can have a higher one than the crystal and still carry more.", "known_errors": "In random cases without a gap, a second search, twice as hard and on another potential, changed the easiest direction's value by 0.03 eV on average (2% of the mean value), and by over 0.1 eV in 4 of 32, and the other direction's by 0.02 eV on average (1% of the mean value), and by over 0.1 eV in 3 of 32. In tests, mostly of metals' grain boundaries, a new search in a cell of about twice the area changed the easiest direction's value by 0.15 eV on average (8% of the mean value), and by over 0.1 eV in 7 of 12, and the other direction's by 0.13 eV on average (6% of the mean value), and by over 0.1 eV in 3 of 11. One ordered boundary or interface at 0 K isn't a real one, which is more disordered and has many routes. In MoSi2 and WSi2 a defect's energy can converge slowly with the cell's size. So a weak binding's sign may differ at a lower coverage. ", "lab_check": "This sort missed its lab check, of activation energies along wires' interfaces. Differences between liners or caps were off by 0.39 eV, or 128% of their measured size. Real liners and caps are often amorphous, and ours are crystals.", "clean_interface": {"method": "r²SCAN", "surface_cells_of_wire_and_partner": [4, 9], "angle_between_their_shortest_lattice_vectors_deg": 0.1, "wire_strain_percent": 0, "partner_principal_strains_percent": [-2.8, -3.1], "wire_thickness_A": 15.7, "partner_thickness_A": 10.5, "wire_atoms_in_a_full_layer": 12, "wire_atoms_added_at_the_interface": 9, "wires_outer_layers": [{"atoms": 9, "spacing_from_the_partners_first_layer_A": 1.87}], "pairs_across_the_interface": {"Mo-Al": {"shortest_A": 3.15, "within_3.3_A": {"pairs_per_nm2": 9.9, "mean_A": 3.2}}, "Mo-N": {"shortest_A": 2.15, "within_2.7_A": {"pairs_per_nm2": 4.2, "mean_A": 2.19}}, "Si-Al": {"shortest_A": 2.7, "within_2.78_A": {"pairs_per_nm2": 2.8, "mean_A": 2.71}}, "Si-N": {"shortest_A": 1.78, "within_2.18_A": {"pairs_per_nm2": 8.5, "mean_A": 1.81}}}, "work_of_parting_one_layer_within_the_wire_J_m2": 3.26, "found_by": "learned potentials' searches over translations and the number of the wire's formula units, with the lowest forms relaxed in r²SCAN. The orientation and termination were chosen, and the interface was kept sharp."}, "doubts": ["Some of these results are doubtful; see the notes after them."], "in_the_perfect_crystal": [{"defect": "S in place of Si, with one Si vacancy", "searched": {"PET-MAD": {"starts": 42, "forms": 12, "paths": 19}, "r²SCAN": {"forms": 3, "paths": 2, "further_tops_looked_at": 1}}, "forms": [{"form": "A", "S": {"neighbours_A": {"Mo": [2.46, 2.46, 2.47, 2.47]}, "next_atom_beyond_those_A": 2.86, "Voronoi_volume_A3": 15.5, "from_the_nearest_Si_site_A": 0.34, "Bader_charge_e": -0.9}, "emptiest_Si_site_before_it_was_emptied": {"neighbours_A": {"Si": [2.58, 2.63, 2.63, 2.63, 2.63, 3.2, 3.2, 3.2, 3.2], "Mo": [2.6, 2.6, 2.6, 2.6, 2.62]}, "next_atom_beyond_those_A": 4.11, "Voronoi_volume_A3": 13.4}, "nearest_atom_to_that_site_now_A": 2.23, "S_to_that_A": 2.23, "over_the_lowest_form_eV": {"r²SCAN": 0.0}}, {"form": "B", "S": {"neighbours_A": {"Mo": [2.45, 2.56, 2.56, 2.63, 2.71], "Si": [2.66, 2.67, 2.67, 2.82, 3.07, 3.07]}, "next_atom_beyond_those_A": 3.33, "Voronoi_volume_A3": 15.0, "from_the_nearest_Si_site_A": 0.15, "Bader_charge_e": -0.87}, "emptiest_Si_site_before_it_was_emptied": {"neighbours_A": {"Si": [2.58, 2.63, 2.63, 2.63, 2.63, 3.2, 3.2, 3.2, 3.2], "Mo": [2.6, 2.6, 2.6, 2.6, 2.62]}, "next_atom_beyond_those_A": 4.11, "Voronoi_volume_A3": 13.4}, "nearest_atom_to_that_site_now_A": 2.43, "S_to_that_A": 2.5, "over_the_lowest_form_eV": {"r²SCAN": 0.4}}, {"form": "C", "S": {"neighbours_A": {"Mo": [2.51, 2.51, 2.55, 2.55, 2.68], "Si": [2.6, 2.69, 2.69, 2.76, 2.76]}, "next_atom_beyond_those_A": 3.22, "Voronoi_volume_A3": 13.7, "from_the_nearest_Si_site_A": 0.09, "Bader_charge_e": -0.92}, "emptiest_Si_site_before_it_was_emptied": {"neighbours_A": {"Si": [2.58, 2.63, 2.63, 2.63, 2.63, 3.2, 3.2, 3.2, 3.2], "Mo": [2.6, 2.6, 2.6, 2.6, 2.62]}, "next_atom_beyond_those_A": 4.11, "Voronoi_volume_A3": 13.4}, "nearest_atom_to_that_site_now_A": 2.45, "S_to_that_A": 3.15, "over_the_lowest_form_eV": {"r²SCAN": 0.49}}], "main_hops": [{"hop": 1, "between_forms": ["B", "B"], "atoms_that_move_A": [["S", 2.37]], "S_at_the_top": {"neighbours_A": {"Mo": [2.32, 2.37, 2.62], "Si": [2.38, 2.49]}, "next_atom_beyond_those_A": 2.94, "Voronoi_volume_A3": 16.4, "Bader_charge_e": -0.92}, "top_over_its_two_ends_eV": {"r²SCAN": [0.71, 0.71]}, "top_over_the_lowest_form_eV": {"r²SCAN": 1.1}}, {"hop": 2, "between_forms": ["B", "C"], "atoms_that_move_A": [["Si", 2.46]], "Si_at_the_top": {"neighbours_A": {"Si": [2.36, 2.39], "Mo": [2.38, 2.39]}, "next_atom_beyond_those_A": 2.88, "Voronoi_volume_A3": 16.5, "Bader_charge_e": 0.03}, "top_over_its_two_ends_eV": {"r²SCAN": [0.75, 0.66]}, "top_over_the_lowest_form_eV": {"r²SCAN": 1.15}}], "lowest_route_in_any_direction": {"hops_in_a_repeat": 10, "repeat_A": 4.53, "highest_hop": 2, "migration_barrier_eV": {"r²SCAN": 1.15, "PBEsol": 1.12, "RPBE": 1.05}}}], "at_the_interface": [{"defect": "S in place of Si, with one Si vacancy", "searched": {"PET-MAD": {"starts": 208, "forms": 272, "paths": 1074}, "r²SCAN": {"forms": 47, "paths": 30, "further_tops_looked_at": 29}}, "forms": [{"form": "A", "S": {"height_A": -2.07, "neighbours_A": {"Si": [2.31, 2.37], "Mo": [2.48, 2.59]}, "next_atom_beyond_those_A": 2.96, "Voronoi_volume_A3": 19.2, "from_the_nearest_Si_site_A": 1.34, "Bader_charge_e": -1.19}, "emptiest_Si_site_before_it_was_emptied": {"height_A": -3.07, "neighbours_A": {"Si": [2.53, 2.54, 2.56, 2.68, 2.79], "Mo": [2.56, 2.6, 2.63, 2.67]}, "next_atom_beyond_those_A": 3.2, "Voronoi_volume_A3": 14.9}, "nearest_atom_to_that_site_now_A": 1.83, "S_to_that_A": 1.83, "over_the_lowest_form_eV": {"r²SCAN": 0.0}}, {"form": "B", "S": {"height_A": -2.07, "neighbours_A": {"Si": [2.32, 2.36], "Mo": [2.47, 2.61]}, "next_atom_beyond_those_A": 2.97, "Voronoi_volume_A3": 19.2, "from_the_nearest_Si_site_A": 1.38, "Bader_charge_e": -1.2}, "emptiest_Si_site_before_it_was_emptied": {"height_A": -3.08, "neighbours_A": {"Si": [2.52, 2.54, 2.55, 2.68, 2.86], "Mo": [2.56, 2.6, 2.62, 2.67]}, "next_atom_beyond_those_A": 3.2, "Voronoi_volume_A3": 15.1}, "nearest_atom_to_that_site_now_A": 1.81, "S_to_that_A": 1.81, "over_the_lowest_form_eV": {"r²SCAN": 0.04}}, {"form": "C", "S": {"height_A": -2.54, "neighbours_A": {"Si": [2.22, 2.72, 2.73, 2.77], "Mo": [2.52, 2.57, 2.73]}, "next_atom_beyond_those_A": 3.19, "Voronoi_volume_A3": 17.0, "from_the_nearest_Si_site_A": 0.43, "Bader_charge_e": -1.11}, "emptiest_Si_site_before_it_was_emptied": {"height_A": -0.89, "neighbours_A": {"N": [1.81]}, "next_atom_beyond_those_A": 2.41, "Voronoi_volume_A3": 15.4}, "nearest_atom_to_that_site_now_A": 1.89, "S_to_that_A": 3.53, "over_the_lowest_form_eV": {"r²SCAN": 0.76}}, {"form": "D", "S": {"height_A": -3.28, "neighbours_A": {"Mo": [2.34, 2.45, 2.45, 2.46, 2.71], "Si": [2.61, 2.63, 2.75, 2.83, 2.85]}, "next_atom_beyond_those_A": 3.03, "Voronoi_volume_A3": 13.1, "from_the_nearest_Si_site_A": 0.04, "Bader_charge_e": -0.9, "moment_muB": 0.0}, "emptiest_Si_site_before_it_was_emptied": {"height_A": -2.99, "neighbours_A": {"Si": [2.41, 2.52, 2.63, 2.65, 2.73], "Mo": [2.52, 2.64, 2.65, 2.73]}, "next_atom_beyond_those_A": 3.24, "Voronoi_volume_A3": 14.8}, "nearest_atom_to_that_site_now_A": 2.37, "S_to_that_A": 5.16, "over_the_lowest_form_eV": {"r²SCAN": 1.68}}, {"form": "E", "S": {"height_A": -3.28, "neighbours_A": {"Mo": [2.34, 2.44, 2.44, 2.44, 2.88], "Si": [2.55, 2.58, 2.76, 2.83, 2.84]}, "next_atom_beyond_those_A": 2.99, "Voronoi_volume_A3": 13.1, "from_the_nearest_Si_site_A": 0.09, "Bader_charge_e": -0.93}, "emptiest_Si_site_before_it_was_emptied": {"height_A": -3.2, "neighbours_A": {"Mo": [2.54, 2.58, 2.59, 2.64, 2.65, 2.74], "Si": [2.57, 2.63, 2.66, 2.75, 2.76, 3.12, 3.21]}, "next_atom_beyond_those_A": 3.64, "Voronoi_volume_A3": 13.4}, "nearest_atom_to_that_site_now_A": 2.37, "S_to_that_A": 4.37, "over_the_lowest_form_eV": {"r²SCAN": 1.74}}, {"form": "F", "S": {"height_A": -2.21, "neighbours_A": {"Si": [2.23, 2.29], "Mo": [2.48, 2.5]}, "next_atom_beyond_those_A": 3.33, "Voronoi_volume_A3": 18.6, "from_the_nearest_Si_site_A": 1.33, "Bader_charge_e": -1.32}, "emptiest_Si_site_before_it_was_emptied": {"height_A": -0.89, "neighbours_A": {"N": [1.81]}, "next_atom_beyond_those_A": 2.41, "Voronoi_volume_A3": 15.4}, "nearest_atom_to_that_site_now_A": 1.88, "S_to_that_A": 2.54, "host_atoms_well_off_their_sites": 1, "over_the_lowest_form_eV": {"r²SCAN": 1.86}}], "main_hops": [{"hop": 1, "between_forms": ["F", "C"], "atoms_that_move_A": [["Si", 1.75], ["S", 1.1]], "S_at_the_top": {"height_A": -2.21, "neighbours_A": {"Si": [2.18, 2.25], "Mo": [2.46, 2.51]}, "next_atom_beyond_those_A": 3.2, "Voronoi_volume_A3": 17.8, "Bader_charge_e": -1.37}, "top_over_its_two_ends_eV": {"r²SCAN": [0.5, 1.59]}, "top_over_the_lowest_form_eV": {"r²SCAN": 2.35}}, {"hop": 2, "between_forms": ["one that isn't listed", "one that isn't listed"], "atoms_that_move_A": [["Si", 2.53]], "Si_at_the_top": {"height_A": -3.3, "neighbours_A": {"Mo": [2.44, 2.44, 2.78], "Si": [2.44, 2.63, 2.63, 2.99, 3.04]}, "next_atom_beyond_those_A": 3.38, "Voronoi_volume_A3": 17.4, "Bader_charge_e": -0.04}, "top_over_the_lowest_form_eV": {"r²SCAN": 2.44}}, {"hop": 3, "between_forms": ["F", "one that isn't listed"], "atoms_that_move_A": [["Si", 2.13]], "Si_at_the_top": {"height_A": -1.03, "neighbours_A": {"N": [1.9], "S": [2.27]}, "next_atom_beyond_those_A": 2.78, "Voronoi_volume_A3": 15.8, "Bader_charge_e": 1.1}, "top_over_the_lowest_form_eV": {"r²SCAN": 2.46}}, {"hop": 4, "between_forms": ["D", "E"], "atoms_that_move_A": [["Si", 2.55]], "Si_at_the_top": {"height_A": -3.33, "neighbours_A": {"Si": [2.43, 2.6, 2.62, 3.02], "Mo": [2.43, 2.44, 2.78]}, "next_atom_beyond_those_A": 3.09, "Voronoi_volume_A3": 17.2, "Bader_charge_e": -0.03}, "top_over_its_two_ends_eV": {"r²SCAN": [0.79, 0.73]}, "top_over_the_lowest_form_eV": {"r²SCAN": 2.47}}], "lowest_route_along_[-111]": {"hops_in_a_repeat": 29, "repeat_A": {"[-111]": 4.54, "the normal to [-111]": 7.84}, "highest_hop": 4, "migration_barrier_eV": {"r²SCAN": 2.47, "PBEsol": 2.26, "RPBE": 2.21}}, "lowest_route_along_the_normal_to_[-111]": {"hops_in_a_repeat": 29, "repeat_A": {"[-111]": 4.54, "the normal to [-111]": 7.84}, "highest_hop": 4, "migration_barrier_eV": {"r²SCAN": 2.47, "PBEsol": 2.26, "RPBE": 2.21}}}], "result": {"in the perfect crystal": {"migration_barrier_eV": {"r²SCAN": 1.15, "PBEsol": 1.12, "RPBE": 1.05}}, "along [-111]": {"migration_barrier_eV": {"r²SCAN": 2.47, "PBEsol": 2.26, "RPBE": 2.21}}, "along the normal to [-111]": {"migration_barrier_eV": {"r²SCAN": 2.47, "PBEsol": 2.26, "RPBE": 2.21}}, "segregation_energy_eV_negative_if_bound": {"r²SCAN": -1.57, "PBEsol": -1.29, "RPBE": -1.35}, "easiest_top_over_the_lowest_state_in_the_perfect_crystal_eV": {"r²SCAN": 0.9, "PBEsol": 0.97, "RPBE": 0.86}, "easiest_direction_less_the_perfect_crystal_eV": {"r²SCAN": 1.32, "PBEsol": 1.14, "RPBE": 1.17}, "agreement": "The methods agree on the sign. In r²SCAN, PBEsol and RPBE the migration barrier is higher along the interface. They span 0.18 eV, or 14% of the largest.", "with_the_segregation_energy_counted": {"about": "That difference plus the segregation energy is the change in the activation energy of the flux that this defect carries, while it's dilute and in equilibrium with the perfect crystal. A strongly bound one soon fills its sites, and then gains less. Another defect may carry more.", "easiest_direction_less_the_perfect_crystal_eV": {"r²SCAN": -0.25, "PBEsol": -0.15, "RPBE": -0.18}, "agreement": "The methods agree on the sign. In r²SCAN, PBEsol and RPBE that flux has a lower activation energy along the interface. They span 0.10 eV, or 40% of the largest."}, "log10_rates": {"about": "The common logarithm of (kT/h) exp(−E/kT), per second, with that migration barrier as E. The prefactor is assumed, and entropies and correlation are left out, so it may be off by a few powers of ten. It's for a defect that is already there.", "at_100_C": {"easiest direction": {"r²SCAN": -20.5, "PBEsol": -17.6, "RPBE": -17.0, "spread": 3.5}, "perfect crystal": {"r²SCAN": -2.6, "PBEsol": -2.2, "RPBE": -1.3, "spread": 1.3}}, "at_400_C": {"easiest direction": {"r²SCAN": -5.3, "PBEsol": -3.8, "RPBE": -3.4, "spread": 1.9}, "perfect crystal": {"r²SCAN": 4.5, "PBEsol": 4.8, "RPBE": 5.3, "spread": 0.8}}}}, "structures": {"of": "S in place of Si, with one Si vacancy, at the interface, relaxed in r²SCAN", "cell_A": [[9.0347, 0.0, 0.0], [4.4959, 7.8367, 0.0], [1.1527, 0.6486, 26.192]], "interface_at_z_A": 13.1, "symbols": "Mo Mo Mo Mo N N N N N N N N N Al Al Al Al Al Al Al Al Al Si Si Si Si Si Si Si Si Mo Mo Mo Mo Mo Mo Mo Mo Mo Mo Mo Mo Mo Mo Mo Mo Mo Mo Mo Mo N N N N N N N N N Al Al Al Al Al Al Al Al Al N N N N N N N N N Al Al Al Al Al Al Al Al Al N N N N N N N N N Al Al Al Al Al Al Al Al Al Mo Mo Mo Si Si Si Si Si Si Si Si Si Si Si Si Si Si Si Si Si Si Si Si Si Si Si Si Si Si Si Si Si Si Si Si Si Si Si Si Si Si Si Si Si Si Si Si S", "lowest_form_A": [[9.97, 1.0, 24.8], [5.44, 1.0, 24.95], [12.21, 4.9, 24.95], [7.68, 4.9, 24.84], [4.28, 1.22, 21.63], [5.8, 3.82, 21.65], [7.31, 6.45, 21.56], [7.33, 1.23, 21.64], [8.83, 3.82, 21.56], [10.3, 6.43, 21.68], [10.33, 1.21, 21.51], [11.82, 3.8, 21.62], [13.35, 6.43, 21.63], [4.3, 2.95, 22.34], [5.85, 5.56, 22.3], [7.25, 8.18, 22.23], [7.34, 3.0, 22.3], [8.76, 5.53, 22.29], [10.31, 8.2, 22.34], [10.3, 2.91, 22.22], [11.84, 5.55, 22.33], [13.35, 8.19, 22.27], [3.21, 2.31, 24.91], [9.95, 3.62, 24.79], [7.7, 2.29, 24.82], [5.39, 3.58, 24.9], [5.43, 6.22, 24.81], [12.15, 7.5, 24.74], [9.95, 6.22, 24.81], [7.7, 7.52, 24.8], [5.4, 6.22, 0.89], [9.92, 6.22, 0.92], [3.14, 2.3, 0.96], [7.66, 2.3, 0.89], [6.53, 4.25, 3.16], [11.04, 4.25, 3.17], [4.27, 0.34, 3.18], [8.79, 0.33, 3.16], [7.65, 2.28, 5.42], [3.14, 2.3, 5.43], [9.9, 6.2, 5.42], [5.38, 6.21, 5.41], [8.78, 0.32, 7.67], [4.23, 0.31, 7.66], [11.02, 4.25, 7.65], [6.52, 4.26, 7.64], [5.34, 6.24, 9.9], [9.87, 6.16, 9.98], [3.12, 2.18, 10.0], [7.71, 2.32, 9.95], [4.32, 3.02, 13.93], [5.85, 5.6, 13.98], [7.35, 8.19, 13.92], [7.36, 2.99, 14.0], [8.89, 5.55, 13.93], [10.33, 8.21, 13.96], [10.4, 2.95, 14.13], [11.86, 5.59, 14.12], [13.36, 8.2, 14.21], [4.33, 1.26, 14.56], [5.84, 3.86, 14.6], [7.39, 6.44, 14.57], [7.35, 1.23, 14.68], [8.91, 3.83, 14.69], [10.37, 6.46, 14.66], [1.34, 1.23, 14.7], [2.81, 3.87, 14.7], [4.31, 6.46, 14.72], [4.34, 1.24, 16.47], [5.84, 3.84, 16.49], [7.35, 6.44, 16.47], [7.32, 1.24, 16.56], [8.84, 3.84, 16.56], [10.34, 6.47, 16.54], [1.34, 1.22, 16.58], [2.84, 3.85, 16.58], [4.33, 6.44, 16.59], [4.34, 2.97, 17.18], [5.84, 5.58, 17.18], [7.35, 8.18, 17.16], [7.33, 2.97, 17.2], [8.84, 5.59, 17.19], [10.32, 8.2, 17.2], [10.36, 2.96, 17.18], [11.84, 5.58, 17.22], [13.34, 8.19, 17.18], [4.32, 2.96, 19.07], [5.82, 5.56, 19.07], [7.33, 8.18, 19.03], [7.32, 2.96, 19.08], [8.83, 5.58, 19.06], [10.32, 8.18, 19.1], [10.34, 2.96, 19.05], [11.83, 5.58, 19.11], [13.32, 8.18, 19.07], [4.32, 1.22, 19.74], [5.82, 3.83, 19.75], [7.32, 6.45, 19.7], [7.33, 1.22, 19.74], [8.84, 3.83, 19.69], [10.32, 6.44, 19.77], [1.31, 1.21, 19.65], [2.81, 3.82, 19.73], [4.31, 6.44, 19.74], [10.36, 2.77, 11.9], [8.81, 0.37, 12.05], [11.91, 5.74, 11.9], [7.66, 7.52, 0.89], [0.88, 0.98, 0.89], [12.18, 7.53, 0.83], [5.4, 0.98, 0.89], [5.41, 3.61, 0.89], [3.13, 4.91, 0.89], [9.92, 3.61, 0.89], [7.64, 4.9, 0.85], [8.79, 5.56, 3.15], [6.51, 6.86, 3.16], [4.27, 5.57, 3.15], [11.02, 6.86, 3.15], [6.54, 1.64, 3.16], [4.26, 2.94, 3.18], [2.02, 1.64, 3.17], [8.77, 2.94, 3.16], [9.91, 3.6, 5.4], [7.63, 4.89, 5.44], [5.4, 3.6, 5.44], [3.12, 4.9, 5.41], [12.15, 7.52, 5.43], [5.39, 0.98, 5.44], [7.65, 7.52, 5.45], [0.87, 0.97, 5.42], [2.02, 1.64, 7.67], [8.74, 2.93, 7.67], [6.49, 1.65, 7.79], [4.29, 2.9, 7.77], [4.28, 5.54, 7.66], [10.98, 6.9, 7.71], [8.74, 5.57, 7.71], [6.5, 6.85, 7.7], [7.73, 7.44, 9.98], [0.88, 0.96, 9.86], [12.08, 7.54, 9.88], [3.29, 4.69, 9.73], [9.81, 3.72, 9.75], [7.48, 4.89, 10.01], [10.82, 8.07, 12.21], [3.97, 3.47, 12.2], [2.31, 0.46, 12.18], [5.39, 5.95, 12.29], [9.41, 5.11, 12.22], [7.94, 2.72, 12.34], [5.37, 2.06, 11.03]], "top_of_the_easiest_route_A": [[9.97, 1.0, 24.8], [5.44, 1.0, 24.95], [12.21, 4.9, 24.95], [7.68, 4.9, 24.84], [4.28, 1.22, 21.63], [5.8, 3.82, 21.65], [7.31, 6.45, 21.56], [7.33, 1.23, 21.64], [8.83, 3.82, 21.56], [10.3, 6.43, 21.68], [10.33, 1.21, 21.51], [11.82, 3.8, 21.62], [13.35, 6.43, 21.63], [4.3, 2.95, 22.34], [5.85, 5.56, 22.3], [7.25, 8.18, 22.23], [7.34, 3.0, 22.3], [8.76, 5.53, 22.29], [10.31, 8.2, 22.34], [10.3, 2.91, 22.22], [11.84, 5.55, 22.33], [13.35, 8.19, 22.27], [3.21, 2.31, 24.91], [9.95, 3.62, 24.79], [7.7, 2.29, 24.82], [5.39, 3.58, 24.9], [5.43, 6.22, 24.81], [12.15, 7.5, 24.74], [9.95, 6.22, 24.81], [7.7, 7.52, 24.8], [5.4, 6.19, 0.89], [9.92, 6.19, 0.92], [3.15, 2.27, 0.96], [7.67, 2.27, 0.89], [6.54, 4.2, 3.16], [11.05, 4.2, 3.17], [4.29, 0.29, 3.18], [8.8, 0.28, 3.16], [7.66, 2.21, 5.42], [3.15, 2.22, 5.44], [9.91, 6.13, 5.43], [5.41, 6.14, 5.4], [8.79, 0.21, 7.64], [4.27, 0.22, 7.75], [11.08, 4.15, 7.66], [6.53, 4.16, 7.66], [5.31, 5.99, 9.86], [10.04, 5.97, 9.94], [3.26, 2.28, 9.97], [7.65, 2.28, 9.94], [4.3, 3.08, 13.95], [5.86, 5.69, 13.96], [7.34, 8.35, 13.91], [7.32, 3.06, 14.0], [8.86, 5.72, 14.0], [10.35, 8.29, 13.96], [10.33, 3.1, 14.2], [11.88, 5.69, 14.14], [13.36, 8.29, 14.16], [4.35, 1.34, 14.59], [5.82, 3.94, 14.59], [7.35, 6.6, 14.58], [7.36, 1.31, 14.69], [8.83, 3.96, 14.69], [10.38, 6.56, 14.7], [1.31, 1.36, 14.7], [2.8, 3.97, 14.72], [4.32, 6.57, 14.71], [4.34, 1.3, 16.48], [5.82, 3.91, 16.48], [7.33, 6.53, 16.47], [7.32, 1.3, 16.56], [8.81, 3.93, 16.57], [10.34, 6.53, 16.57], [1.33, 1.3, 16.58], [2.83, 3.92, 16.59], [4.33, 6.52, 16.59], [4.33, 3.03, 17.19], [5.83, 5.64, 17.18], [7.33, 8.26, 17.16], [7.31, 3.04, 17.2], [8.82, 5.67, 17.19], [10.32, 8.27, 17.22], [10.34, 3.05, 17.18], [11.85, 5.65, 17.23], [13.34, 8.26, 17.2], [4.32, 2.99, 19.07], [5.82, 5.6, 19.07], [7.32, 8.22, 19.04], [7.31, 3.0, 19.08], [8.82, 5.62, 19.07], [10.32, 8.22, 19.1], [10.34, 3.01, 19.05], [11.83, 5.62, 19.12], [13.32, 8.22, 19.07], [4.31, 1.26, 19.74], [5.81, 3.86, 19.75], [7.32, 6.48, 19.7], [7.33, 1.26, 19.75], [8.83, 3.87, 19.69], [10.32, 6.48, 19.78], [1.31, 1.25, 19.65], [2.8, 3.86, 19.73], [4.31, 6.48, 19.74], [10.23, 3.16, 11.99], [8.9, 0.46, 11.98], [11.94, 5.76, 11.96], [7.67, 7.5, 0.88], [0.88, 0.96, 0.88], [12.19, 7.51, 0.82], [5.41, 0.96, 0.89], [5.42, 3.58, 0.88], [3.14, 4.88, 0.88], [9.93, 3.58, 0.88], [7.65, 4.88, 0.85], [8.8, 5.52, 3.14], [6.52, 6.81, 3.14], [4.29, 5.52, 3.13], [11.04, 6.81, 3.15], [6.55, 1.59, 3.15], [4.28, 2.89, 3.17], [2.03, 1.59, 3.16], [8.78, 2.89, 3.15], [9.93, 3.53, 5.4], [7.65, 4.82, 5.42], [5.43, 3.53, 5.42], [3.13, 4.82, 5.38], [12.18, 7.45, 5.43], [5.4, 0.9, 5.45], [7.68, 7.45, 5.43], [0.89, 0.9, 5.4], [2.02, 1.55, 7.7], [8.73, 2.8, 7.63], [6.54, 1.53, 7.76], [4.31, 2.81, 7.69], [4.29, 5.46, 7.57], [11.02, 6.78, 7.67], [8.8, 5.48, 7.74], [6.51, 6.72, 7.65], [2.37, 0.02, 9.76], [12.2, 7.56, 9.89], [5.33, 0.83, 10.16], [5.52, 3.46, 10.07], [9.87, 3.31, 9.62], [7.61, 4.94, 9.99], [10.84, 8.06, 12.22], [3.73, 3.4, 12.26], [2.32, 0.95, 12.21], [5.4, 6.07, 12.28], [9.41, 5.4, 12.32], [7.87, 2.76, 12.33], [3.18, 4.75, 9.84]]}, "notes_on_the_results": {"doubts": ["At the interface a lone Si vacancy's lowest form has antisites in r²SCAN. Those weren't sought systematically beside the guest, so the pair may be only metastable, and its values don't compare with that vacancy's."]}, "run_times": ["search for forms and paths on the learned potential PET-MAD (152 atoms): 4,717 s on 16 vCPUs (Intel Xeon).", "r²SCAN relaxations of forms, paths and saddles in the DFT code, 24 runs (152 atoms): 10 to 180 s each on one H100.", "force constants on the learned potential PET-MAD, from which DFT's optimiser starts, 20 runs (152 atoms): 47 to 253 s each on 8 vCPUs (AMD EPYC, Intel Xeon).", "search for forms and paths on the learned potential PET-MAD, 18 runs (80 to 152 atoms): 4 to 3,275 s each on 8 vCPUs (AMD EPYC, Intel Xeon).", "r²SCAN relaxations of forms, paths and saddles in the DFT code, 7 runs (80 to 152 atoms): 64 to 4,807 s each on 8 vCPUs (AMD EPYC, AMD EPYC 9755, Intel Xeon).", "r²SCAN single point, with a search for lower electronic states, in the DFT code, 12 runs (152 to 432 atoms): 42 to 87 s each on one H100.", "PBEsol stresses of the perfect crystal, for its lattice, in the DFT code (3 atoms): 20 s on 16 vCPUs (AMD EPYC).", "PBEsol single point, with a search for lower electronic states, in the DFT code, 6 runs (152 to 432 atoms): 21 to 35 s each on one H100.", "RPBE stresses of the perfect crystal, for its lattice, in the DFT code (3 atoms): 19 s on 16 vCPUs (AMD EPYC).", "RPBE single point, with a search for lower electronic states, in the DFT code, 6 runs (152 to 432 atoms): 21 to 35 s each on one H100.", "r²SCAN single point, with a search for lower electronic states, in the DFT code (153 atoms): 66 s on one H200.", "PBEsol single point, with a search for lower electronic states, in the DFT code (153 atoms): 22 s on one H200.", "RPBE single point, with a search for lower electronic states, in the DFT code (153 atoms): 23 s on one H200.", "r²SCAN single point, with a search for lower electronic states, in the DFT code, 8 runs (80 to 81 atoms): 231 to 1,384 s each on 8 vCPUs (AMD EPYC, Intel Xeon).", "PBEsol single point, with a search for lower electronic states, in the DFT code, 6 runs (80 to 81 atoms): 78 to 331 s each on 8 vCPUs (AMD EPYC, Intel Xeon).", "RPBE single point, with a search for lower electronic states, in the DFT code, 6 runs (80 to 81 atoms): 89 to 334 s each on 8 vCPUs (AMD EPYC, Intel Xeon).", "r²SCAN relaxation (80 atoms): 58 s on 8 vCPUs (AMD EPYC).", "rev-vdW-DF2 stresses of the perfect crystal, for its lattice, in the DFT code (3 atoms): 36 s on 16 vCPUs (Intel Xeon).", "rev-vdW-DF2 single point, with a search for lower electronic states, in the DFT code, 2 runs (80 to 81 atoms): 112 to 144 s each on 8 vCPUs (AMD EPYC, Intel Xeon).", "r²SCAN relaxation (431 atoms): 15 s on one H100.", "rev-vdW-DF2 single point, with a search for lower electronic states, in the DFT code, 2 runs (431 to 432 atoms): 26 to 34 s each on one H100."]}